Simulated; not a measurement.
{"formula": "RuSb2O6", "space_group": "P4_2/mnm", "property": "relaxed structure and formation energy", "method": {"name": "r²SCAN", "program": "dft", "known_error": "On oxides and halides in our tests, it missed measured formation enthalpies by 0.07 eV per atom and volumes by 1% on average. Its competing phases and elements may have used any of our builds. Put on one zero, their energies agreed within 0.13 meV per atom in nine of ten, but about one magnetic run in fifty ended in another state."}, "notes": ["A learned potential took the relaxation's first steps, and DFT finished it. No distortion of lower symmetry was looked for, except any that an order of spins or orbitals brings, so the crystal may be unstable against one.", "The values with spin–orbit coupling rest on a further run, with no atom moved and the spins started along c. All the others leave it out.", "The hull is built from a list of measured and predicted phases of these elements, in the same method. Most of those were relaxed by a learned potential and then loosely by DFT, which in a few left the potential's cell as it was.", "In our tests the cohesive energies of 22 transition metals missed by 0.4 eV per atom on average, and a compound carries its elements' errors in proportion.", "The states at the Fermi level are averaged over about 0.1 eV.", "A label such as O1 counts that element's sites, in the structure's order.", "The formation energy is relative to hcp Ru, rhombohedral Sb and O₂ molecules.", "Our list of phases has no other structure of this formula, so none was compared.", "Without a U, r²SCAN can turn an insulating oxide or halide with moments into a metal.", "r²SCAN can give a metal moments that are too large, or that the real one lacks, and can choose the wrong order."], "caution": "Some of these results are doubtful; see the notes after them.", "values": {"formation_energy_eV_per_atom": -1.31, "energy_above_hull_meV_per_atom": 92, "cohesive_energy_eV_per_atom": 4.47, "band_gap_eV": 0.0, "states_at_fermi_level_per_eV_per_atom": 0.32, "unenhanced_sommerfeld_coefficient_mJ_per_K2_per_mol_of_atoms": 0.74, "density_g_per_cm3": 6.98, "volume_Å3_per_atom": 11.65, "magnetic_order": "ferromagnetic", "kind_of_order_is_decided_in_this_method": false, "net_moment_μB_per_formula_unit": 0.2, "formation_energy_with_spin_orbit_eV_per_atom": -1.302, "band_gap_with_spin_orbit_eV": 0.0, "states_at_fermi_level_with_spin_orbit_per_eV_per_atom": 0.31, "dimensions_of_bonding": 3, "is_polar": false, "nearest_neighbours_Å": {"Sb–O": 2.02, "Ru–O": 2.06}, "neighbours": {"Ru": "6 O (2 at 2.06 and 4 at 2.08 Å) [RuO₆ octahedron, angles 77 to 103°]", "Sb": "6 O at 2.02 Å [SbO₆ octahedron, angles 77 to 101°]", "O1": "2 Sb at 2.02 Å and 1 Ru at 2.06 Å", "O2": "2 Sb at 2.02 Å and 1 Ru at 2.08 Å"}, "shortest_distances_of_other_pairs_Å": {"Sb–Sb": 3.16, "Ru–Sb": 3.17}, "lowest_mixture_of_other_formulas": [{"formula": "RuSbO4", "space_group": "I4_1md", "share_of_atoms": 0.667, "formation_energy_eV_per_atom": -1.354, "structure_is_from": "Alexandria"}, {"formula": "SbO2", "space_group": "C2/c", "share_of_atoms": 0.333, "formation_energy_eV_per_atom": -1.499, "structure_is_from": "the Materials Project"}], "energy_above_that_mixture_meV_per_atom": 92}, "structure": {"cell": {"a": 4.7, "c": 9.493}, "sites": [["Ru", "2a", 0, 0, 0], ["Sb", "4e", 0, 0, 0.3335], ["O", "4f", 0.3099, 0.3099, 0], ["O", "8j", 0.3045, 0.3045, 0.3291]], "relaxed_in": "r²SCAN", "before_relaxation": {"source": "a guess, made by putting other elements into another crystal's structure, and relaxing or resizing it with learned potentials", "space_group": "P4_2/mnm", "cell": {"a": 4.713, "c": 9.536}, "sites": [["Ru", "2a", 0, 0, 0], ["Sb", "4e", 0, 0, 0.3331], ["O", "4f", 0.3055, 0.3055, 0], ["O", "8j", 0.3068, 0.3068, 0.3322]]}}, "notes_on_the_results": {"notes": ["Through its 6 O, Ru shares edges with 2 Sb, and corners with 8 Sb. Through its 6 O, Sb shares edges with 1 Ru and 1 Sb, and corners with 4 Ru and 4 Sb (Sb–O–Sb 131°).", "The relaxed crystal is itself among the listed phases, one built by analogy with a form of FeSb₂O₆.", "The magnetic order is undecided, since a rougher run with opposed spins, which are slight within the atomic spheres, ended near or below parallel spins and wasn't followed up."]}, "run_times": {"relaxation_and_ground_state": ["The learned potential PET-MAD, first guess at the structure, which DFT may not use (18 atoms): 13 s on 4 vCPUs (AMD EPYC).", "r²SCAN single point, 4 runs (18 atoms): from 10 s (128 k-points, light settings) to 24 s (432 k-points) on 4 vCPUs (AMD EPYC), summing to 67 s.", "r²SCAN single point, 5 runs (spin-polarised): from 8 s (18 atoms, 128 k-points, light settings) to 19 s (36 atoms, 64 k-points, light settings) on 16 vCPUs (AMD EPYC), summing to 72 s.", "r²SCAN relaxation, 3 runs (18 atoms, 192 k-points): from 11 s (5 steps) to 22 s (spin-polarised, 7 steps) on 16 vCPUs (AMD EPYC), summing to 52 s.", "r²SCAN single point with band energies (18 atoms, 432 k-points, bands at 121 k-points, spin-polarised): 22 s on 16 vCPUs (AMD EPYC).", "r²SCAN single point with density of states (18 atoms, 108 k-points, 864-point k-mesh for the density of states, spin-polarised): 13 s on 16 vCPUs (AMD EPYC).", "r²SCAN+SOC single point with density of states (18 atoms, 108 k-points, 864-point k-mesh for the density of states): 49 s on 16 vCPUs (AMD EPYC).", "Together these used 61 vCPU-minutes."]}}